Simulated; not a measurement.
{"formula": "CsAuPb2", "space_group": "Cmcm", "property": "band gap", "method": {"name": "HSE06, without phonons or spin–orbit coupling", "program": "dft", "known_error": "In our tests HSE06 closed several narrow gaps, of up to 0.3 eV, and an optical one of 0.75 eV. A zero can also be false where the real crystal has a lower symmetry."}, "values": {"band_gap_eV": 0.0, "band_gap_with_spin_orbit_eV": null}, "structure": {"cell": {"a": 4.637, "b": 14.556, "c": 8.309}, "sites": [["Cs", "4c", 0, 0.0454, 0.25], ["Au", "4c", 0, 0.7764, 0.25], ["Pb", "8f", 0, 0.3306, 0.0552]], "relaxed_in": "r²SCAN", "starting_structure": "a calculated one from the Alexandria database"}, "ground_state": {"method": "r²SCAN", "program": "dft", "energy_above_hull_meV_per_atom": 0, "band_gap_eV": 0.0, "band_gap_with_spin_orbit_eV": 0.0, "magnetic_order": "none"}, "notes_on_the_results": {"notes": ["HSE06 with spin–orbit coupling wasn't run, since so plain a metal would have no gap with it either."]}, "run_times": {"this_property": ["HSE06 single point with band energies (8 atoms, 48 k-points, bands at 8 k-points): 27 s on 16 vCPUs (Intel Xeon)."]}}